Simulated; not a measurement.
{"formula": "VCrGaC", "space_group": "P-3m1", "property": "altermagnetism and spin splitting", "method": {"name": "r²SCAN", "program": "dft", "known_error": "Its classing of a given order agreed with a second analysis for all 137 antiferromagnets in our tests, so it is as sure as the calculated order and structure."}, "notes": ["The remaining notes are on the crystal's structure and ground state.", "r²SCAN puts the magnetic metals Cr, Fe and Co too low in energy beside many of their compounds, so one that has been made can seem unstable, most of all where that element is among its competing phases.", "r²SCAN can give a metal moments that are too large, or that the real one lacks, and can choose the wrong order."], "caution": "The crystal's structure or ground state is in some doubt; see the notes after the results.", "values": {"is_altermagnet": false, "largest_spin_moment_within_a_sphere_μB": 1.82}, "structure": {"cell": {"a": 2.898, "c": 12.884}, "sites": [["V", "2d", "1/3", "2/3", 0.0862], ["Cr", "2d", "1/3", "2/3", 0.4126], ["Ga", "2d", "1/3", "2/3", 0.7498], ["C", "1a", 0, 0, 0], ["C", "1b", 0, 0, 0.5]], "relaxed_in": "r²SCAN", "starting_structure": "a calculated one from the Open Quantum Materials Database"}, "ground_state": {"method": "r²SCAN", "program": "dft", "energy_above_hull_meV_per_atom": 32, "magnetic_order": "antiferromagnetic"}, "notes_on_the_results": {"notes": ["In the calculated order, spins are opposed in 1/3 of the Cr–Cr pairs at 2.81 Å and in 2/3 at 2.90 Å. The real crystal's pattern can be another.", "It isn't an altermagnet, since a translation takes one spin's atoms to the other's, which makes the two spins' bands the same at every k-point. None of the orders that were searched is one.", "The remaining notes are on the crystal's structure and ground state.", "In its magnetic order, a distortion strains the crystal by up to 0.4% and shifts atoms by up to 0.05 Å, which is averaged out in the structure that is given."]}}